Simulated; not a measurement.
{"formula": "Li2NbO2N", "space_group": "C2/c", "property": "effective masses", "method": {"name": "r²SCAN without spin–orbit coupling or phonons, as the bare bands' conductivity masses, averaged over each edge's carriers at 300 K", "program": "The DFT code and BoltzTraP2 26.3.1", "known_error": "In our tests against HSE06 with spin–orbit coupling, r²SCAN's mean masses were 8% off for the electrons of 12 semiconductors and 13% off for the holes of nine, which were mostly too light."}, "notes": ["A carrier's mass is the harmonic mean over directions.", "The distance to the next band is the least at one k-point, among the states within 0.1 eV of the edge.", "Coordinates of k are in the reciprocal axes of the conventional cell.", "The remaining notes are on the crystal's structure and ground state.", "The gap in r²SCAN is typically 20 to 30% too narrow, by our tests."], "structure": {"cell": {"a": 5.324, "b": 8.984, "c": 5.193, "beta": 111.5}, "sites": [["Li", "4e", 0, 0.2439, 0.25], ["Li", "4e", 0, 0.9289, 0.25], ["Nb", "4e", 0, 0.608, 0.25], ["O", "8f", 0.2224, 0.4258, 0.519], ["N", "4c", 0.25, 0.25, 0]], "relaxed_in": "r²SCAN", "starting_structure": "a calculated one, made by putting other elements into a structure from the Materials Project or the Crystallography Open Database and relaxing it with the learned potential PET-OMat"}, "values": {"electron_mass_mₑ": 0.43, "electron_masses_by_direction_mₑ": {"at 2° from [101]": 0.2, "along b": 0.65, "along [10−1]": 2.6}, "electron_density_of_states_mass_mₑ": 0.66, "effective_density_of_conduction_states_at_300_K_per_cm3": 1.4e+19, "conduction_bottom_at": "zone-boundary point k = (0, 1, 0)", "distance_to_the_next_conduction_band_eV": 1.32, "hole_mass_mₑ": 0.79, "hole_masses_by_direction_mₑ": {"at 2° from [101]": 0.33, "along b": 1.6, "at 3° from [10−1]": 5.7}, "hole_density_of_states_mass_mₑ": 2.7, "effective_density_of_valence_states_at_300_K_per_cm3": 1.1e+20, "valence_top_at": "near k = (0.35, 0, −0.41)", "distance_to_the_next_valence_band_eV": 0.45}, "ground_state": {"method": "r²SCAN", "program": "dft", "energy_above_hull_meV_per_atom": 18, "magnetic_order": "none"}, "notes_on_the_results": {"notes": ["The valence band comes within 0.02 eV of its top at the zone-boundary point k = (0, 1, 0) too."]}, "run_times": {"this_property": ["r²SCAN single point with band energies, 5 runs (12 atoms, 100 k-points): from 6 s (bands at 320 k-points) to 9 s (bands at 283 k-points) on 16 vCPUs (Intel Xeon), summing to 40 s.", "r²SCAN single point with band energies (12 atoms, 100 k-points, bands at 1 k-point): 5 s on 4 vCPUs (AMD EPYC).", "BoltzTraP2, band interpolation and Boltzmann transport (12 atoms, 3 bands, 664 irreducible k-points): 20 s on 4 vCPUs (AMD EPYC).", "Together these used 12 vCPU-minutes."]}}